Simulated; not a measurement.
{"formula": "CoRu4Ir4", "space_group": "I4/mmm", "property": "relaxed structure and formation energy", "method": {"name": "r²SCAN", "program": "our DFT code", "known_error": "On magnetic metals in our tests, it missed measured formation enthalpies by 0.08 eV per atom and volumes by 2% on average. Its competing phases and elements may have used any of our builds. Put on one zero, their energies agreed within 0.13 meV per atom in nine of ten, but about one magnetic run in fifty ended in another state."}, "notes": ["A learned potential took the relaxation's first steps, and DFT finished it. No distortion of lower symmetry was looked for, except any that an order of spins or orbitals brings, so the crystal may be unstable against one.", "The values with spin–orbit coupling rest on a further run, with no atom moved and the spins started along c. All the others leave it out. In our tests on six compounds, our DFT code and VASP differed by 0.01 eV per atom on average in the coupling's effect on the formation energy.", "The hull is built from a list of measured and predicted phases of these elements, in the same method. Most of those were relaxed by a learned potential and then loosely by DFT, which in a few left the potential's cell as it was.", "In our tests the cohesive energies of 22 transition metals missed by 0.4 eV per atom on average, and a compound carries its elements' errors in proportion.", "The states at the Fermi level are averaged over about 0.1 eV.", "The formation energy is relative to ferromagnetic fcc Co (lower in r²SCAN than its usual form), hcp Ru and fcc Ir.", "Our list of phases has no other structure of this formula, so none was compared.", "r²SCAN puts the magnetic metals Cr, Fe and Co too low in energy beside many of their compounds, so one that has been made can seem unstable, most of all where that element is among its competing phases. In our tests, the formation energies of CoSb, Co₂P, Zr₂Co, HfCo₂, FeGe, FeSi and Cr₃Si lay about 0.1 to 0.2 eV per atom above measured ones, but those of Pt's alloys with Cr or Fe (CrPt₃, FePt, FePt₃ and Fe₃Pt) lay about as far below.", "r²SCAN can give a metal moments that are too large, or that the real one lacks, and can choose the wrong order."], "values": {"formation_energy_eV_per_atom": 0.025, "energy_above_hull_meV_per_atom": 72, "cohesive_energy_eV_per_atom": 6.46, "band_gap_eV": 0.0, "states_at_fermi_level_per_eV_per_atom": 0.89, "unenhanced_sommerfeld_coefficient_mJ_per_K2_per_mol_of_atoms": 2.1, "density_g_per_cm3": 16.76, "volume_Å3_per_atom": 13.57, "magnetic_order": "ferromagnetic", "kind_of_order_is_decided_in_this_method": true, "net_moment_μB_per_formula_unit": 1.02, "formation_energy_with_spin_orbit_eV_per_atom": 0.015, "band_gap_with_spin_orbit_eV": 0.0, "states_at_fermi_level_with_spin_orbit_per_eV_per_atom": 0.87, "dimensions_of_bonding": 3, "is_polar": false, "nearest_neighbours_Å": {"Ru–Ru": 2.62, "Ir–Ir": 2.67, "Co–Ir": 2.68}, "neighbours": {"Co": "8 Ir at 2.68 Å and 4 Ru at 2.71 Å [cuboctahedron]", "Ru": "5 Ru (1 at 2.62 and 4 at 2.64 Å), 6 Ir (2 at 2.68 and 4 at 2.69 Å) and 1 Co at 2.71 Å [cuboctahedron]", "Ir": "4 Ir (2 at 2.67 and 2 at 2.68 Å), 2 Co at 2.68 Å and 6 Ru (2 at 2.68 and 4 at 2.69 Å) [cuboctahedron]"}, "shortest_distances_of_other_pairs_Å": {"Co–Co": 3.78}, "lowest_mixture_of_other_formulas": [{"formula": "RuIr", "space_group": "Pmma", "share_of_atoms": 0.889, "formation_energy_eV_per_atom": -0.052, "structure_is_from": "our own calculations"}, {"formula": "Co", "share_of_atoms": 0.111}], "energy_above_that_mixture_meV_per_atom": 72}, "structure": {"cell": {"a": 8.039, "c": 3.779}, "sites": [["Co", "2a", 0, 0, 0], ["Ru", "8i", 0.3373, 0, 0], ["Ir", "8h", 0.3331, 0.3331, 0]], "relaxed_in": "r²SCAN", "before_relaxation": {"source": "a calculated one from the Alexandria database", "space_group": "I4/mmm", "cell": {"a": 8.1, "c": 3.8}, "sites": [["Co", "2a", 0, 0, 0], ["Ru", "8i", 0.3361, 0, 0], ["Ir", "8h", 0.3341, 0.3341, 0]]}}, "run_times": {"relaxation_and_ground_state": ["The learned potential PET-OMat, first guess at the structure, which DFT may not use (9 atoms): 6 s on 4 vCPUs (AMD EPYC).", "Our DFT code, r²SCAN single point, 5 runs (9 atoms): from 7 s (375 k-points, light settings) to 23 s (648 k-points, spin-polarised) on 4 vCPUs, summing to 80 s.", "Our DFT code, r²SCAN single point, 7 runs (spin-polarised): from 22 s (18 atoms, 192 k-points, light settings) to 2.7 min (36 atoms, 320 k-points) on 16 vCPUs, summing to 5.5 min.", "Our DFT code, r²SCAN relaxation, 6 runs (spin-polarised): from 16 s (9 atoms, 320 k-points, 5 steps) to 2.2 min (36 atoms, 320 k-points, 4 steps) on 16 vCPUs (Intel Xeon), summing to 5.4 min.", "Our DFT code, r²SCAN relaxation, 2 runs (36 atoms, spin-polarised): 23 min (80 k-points, 5 steps) and 55 min (216 k-points, 7 steps) on 32 vCPUs.", "Our DFT code, r²SCAN relaxation (18 atoms, 350 k-points, spin-polarised, 4 steps): 7.2 min on 16 vCPUs (Intel Xeon).", "Our DFT code, r²SCAN single point, 2 runs (36 atoms, 216 k-points, spin-polarised): 8.3 to 19 min each on 32 vCPUs.", "Our DFT code, r²SCAN single point (18 atoms, 350 k-points, spin-polarised): 99 s on 16 vCPUs (Intel Xeon).", "Our DFT code, r²SCAN single point with band energies (9 atoms, 1,280 k-points, bands at 159 k-points, spin-polarised): 68 s on 16 vCPUs (Intel Xeon).", "Our DFT code, r²SCAN single point with density of states (9 atoms, 192 k-points, 1,536-point k-mesh for the density of states, spin-polarised): 27 s on 16 vCPUs (Intel Xeon).", "Our DFT code, r²SCAN+SOC single point with density of states (9 atoms, 192 k-points, 1,536-point k-mesh for the density of states): 26 s on 16 vCPUs (AMD EPYC).", "Together these used 62 vCPU-hours."]}}